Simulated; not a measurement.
{"formula": "C10H4O4Pb", "space_group": "P-1", "property": "effective masses", "method": {"name": "r²SCAN+rVV10 without spin–orbit coupling or phonons, as the bare bands' conductivity masses, averaged over each edge's carriers at 300 K", "program": "The DFT code and BoltzTraP2 26.3.1"}, "notes": ["A carrier's mass is the harmonic mean over directions.", "The distance to the next band is the least at one k-point, among the states within 0.1 eV of the edge.", "A density-of-states mass gives the effective density of states at 300 K, and can lie under the conductivity mass where a band isn't parabolic.", "Spin–orbit coupling on its heavy atoms can change the masses markedly.", "Coordinates of k are in the reciprocal axes of the conventional cell.", "The remaining notes are on the crystal's structure and ground state.", "The gap in r²SCAN+rVV10 is typically 20 to 30% too narrow, by our tests."], "caution": "Some of these results are doubtful; see the notes after them.", "structure": {"cell": {"a": 9.403, "b": 9.969, "c": 10.1, "alpha": 101.47, "beta": 91.79, "gamma": 108.52}, "sites": [["Pb", "2i", 0.0615, 0.4695, 0.1804], ["Pb", "2i", 0.2797, 0.901, 0.0485], ["H", "2i", 0.0004, 0.0392, 0.8233], ["H", "2i", 0.1717, 0.54, 0.5367], ["H", "2i", 0.1947, 0.2649, 0.5186], ["H", "2i", 0.2563, 0.8594, 0.5399], ["H", "2i", 0.2542, 0.3668, 0.9755], ["H", "2i", 0.442, 0.794, 0.2611], ["H", "2i", 0.518, 0.1403, 0.2693], ["H", "2i", 0.492, 0.3869, 0.293], ["C", "2i", 0.0202, 0.2775, 0.7245], ["C", "2i", 0.0632, 0.0453, 0.7354], ["C", "2i", 0.0856, 0.1615, 0.6724], ["C", "2i", 0.0875, 0.8083, 0.7493], ["C", "2i", 0.1222, 0.9358, 0.6857], ["C", "2i", 0.1745, 0.1724, 0.565], ["C", "2i", 0.2099, 0.9448, 0.5773], ["C", "2i", 0.241, 0.0662, 0.5194], ["C", "2i", 0.2539, 0.5545, 0.4652], ["C", "2i", 0.2996, 0.6139, 0.8866], ["C", "2i", 0.3369, 0.3815, 0.903], ["C", "2i", 0.3424, 0.0861, 0.4182], ["C", "2i", 0.3485, 0.5724, 0.386], ["C", "2i", 0.3657, 0.1512, 0.9351], ["C", "2i", 0.3723, 0.5016, 0.8447], ["C", "2i", 0.4071, 0.2776, 0.8689], ["C", "2i", 0.4339, 0.1116, 0.3372], ["C", "2i", 0.4548, 0.5885, 0.2883], ["C", "2i", 0.4784, 0.5184, 0.7509], ["C", "2i", 0.491, 0.7094, 0.2285], ["O", "2i", 0.0457, 0.3845, 0.6677], ["O", "2i", 0.0555, 0.731, 0.1746], ["O", "2i", 0.0696, 0.8266, 0.8754], ["O", "2i", 0.0701, 0.6853, 0.6758], ["O", "2i", 0.1778, 0.579, 0.9441], ["O", "2i", 0.2745, 0.1454, 0.0231], ["O", "2i", 0.3624, 0.7396, 0.8695], ["O", "2i", 0.4232, 0.0509, 0.8979]], "relaxed_in": "r²SCAN+rVV10", "starting_structure": "a measured one from the Crystallography Open Database"}, "values": {"electron_mass_mₑ": 4.9, "electron_masses_by_direction_mₑ": {"at 8° from [1−11]": 2.6, "at 27° from [10−1]": 6.5, "at 14° from [011]": 13}, "electron_mass_within_layers_mₑ": 4.9, "electron_density_of_states_mass_mₑ": 4.4, "effective_density_of_conduction_states_at_300_K_per_cm3": 2.3e+20, "conduction_bottom_at": "zone-boundary point k = (0.5, −0.5, 0.5)", "distance_to_the_next_conduction_band_eV": 0.01, "hole_mass_mₑ": 8.9, "hole_masses_by_direction_mₑ": {"at 17° from [10−1]": 5.7, "at 22° from [101]": 7.8, "at 9° from the normal to the ac plane": 28}, "hole_mass_within_layers_mₑ": 12, "hole_density_of_states_mass_mₑ": 6.4, "effective_density_of_valence_states_at_300_K_per_cm3": 4.1e+20, "valence_top_at": "Γ", "distance_to_the_next_valence_band_eV": 0.04}, "ground_state": {"method": "r²SCAN+rVV10", "program": "dft", "energy_above_hull_meV_per_atom": 287, "magnetic_order": "none"}, "notes_on_the_results": {"on_the_method": {"known_error": "We have no test on bands as narrow as its electrons' and holes', whose masses depend strongly on the functional, and whose real carriers often hop as small polarons."}}, "run_times": {"this_property": ["r²SCAN+rVV10 single point with band energies, 5 runs (76 atoms, 18 k-points): from 21 s (bands at 36 k-points) to 3.3 min (bands at 320 k-points) on 16 vCPUs, summing to 6.8 min.", "BoltzTraP2, band interpolation and Boltzmann transport (76 atoms, 12 bands, 418 irreducible k-points): 4 s on 4 vCPUs (Intel Xeon).", "Together these used 1.8 vCPU-hours."]}}